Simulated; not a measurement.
{"material": "amorphous Si₆₀H₂₁C₁₉ at 2.053 g/cm³", "family": "covalent amorphous films", "design": {"base": "Si", "second": "C", "second_percent": 19, "third": "H", "third_percent": 21, "fourth": null, "fourth_percent": 0, "packing": 89}, "nominal_atomic_percent": {"C": 19.0, "H": 21.0, "Si": 60.0}, "method": "One cell of this glass, which learned potentials quenched from the melt and DFT then relaxed. One cell's values scatter about the glass's. Springs hindered gas molecules from forming while it was hot, and where there is Si they also hinder any O from bonding to C or H. The density is an input. So fast a quench leaves far more dangling bonds than a real film has, and the composition may really crystallise or unmix. VASP then calculated the cells in r²SCAN+rVV10 at one k-point, without spin. A cell counts as relaxed if no force is over 0.15 eV/Å. A learned potential proposes how the ions follow a strain or a field, and directions in which it slides are pinned. That can leave one cell's modulus a fifth too high. The moduli are Voigt's averages, an upper bound. Neighbours are counted within 0.4 Å of the sum of their covalent radii but not across four-membered rings, and their means are over the atoms other than hydrogen. The mean bond length averages each kind of bond's median, and leaves out bonds to hydrogen. The formation energy is from the elements' crystals and molecules, whose runs had their own cutoff and k-meshes, with no correction. The electrons' responses are plain r²SCAN's. The spectrum is of independent electrons on a finer mesh, with the empty bands raised by HSE06's shift. The index is at 633 nm, from ε∞ in a finite field, with that spectrum's dispersion. A defect's absorption can pull a cell's index below √ε∞.", "check_against_measurements": {"summary": "Against measurements on deposited films, at their measured densities, this method's mean error, and its root-mean-square error in a change, were: Young's modulus 15% high and 31% (9 cases, and 4 with no value); index 31% high and 76% (10 cases, and 7 with no value); dielectric constant κ 4% low and 23% (13 cases, and 1 with no value). Over amorphous materials of all sorts, they were 1% high and 2% for 50 bond lengths, and 1% high and 13% for 53 coordination numbers. The index did no better than predicting no change. No formation energy or thermal conductivity was compared.", "properties": {"Young's modulus": {"bar": "missed, with an error in a change of 31%, against a bar of 22% and 143% for predicting no change", "least_change_taken_as_resolved": "37%"}, "dielectric constant κ": {"bar": "missed, with an error in a change of 23%, against a bar of 15% and 40% for predicting no change", "least_change_taken_as_resolved": "27%"}, "mean bond length": {"bar": "missed, with an error in a change of 2.7% among films, against a bar of 2% and 22% for predicting no change", "least_change_taken_as_resolved": "4%"}, "mean coordination number": {"bar": "missed, with an error in a change of 13% (15% among films), against a bar of 10% and 69% for predicting no change", "least_change_taken_as_resolved": "17%"}}, "failed": {"refractive index": "an error in a change of 76%, against a bar of 3.5% and 18% for predicting no change"}}, "atoms_in_the_cell": {"C": 22, "H": 24, "Si": 69}, "density_g_per_cm3": 2.053, "youngs_modulus_gpa": 95.311, "mean_coordination": 3.967, "mean_bond_length_angstrom": 2.142, "formation_energy_ev_per_atom": 0.184, "pressure_gpa": -2.442, "bulk_modulus_gpa": 53.19, "shear_modulus_gpa": 39.668, "failures": [], "structure_from_the_learned_potential": {"cubic_cell_side_angstrom": 12.166, "positions_angstrom": {"C": [[4.086, 2.963, 11.432], [2.154, 7.903, 9.52], [5.219, 7.807, 10.028], [5.768, 11.548, 7.858], [3.536, 5.992, 11.662], [4.685, 10.761, 5.036], [7.287, 2.097, 8.959], [4.732, 1.264, 5.615], [2.714, 11.701, 7.44], [2.001, 0.814, 10.307], [3.738, 10.511, 10.091], [4.273, 2.065, 8.55], [3.049, 8.886, 0.186], [3.441, 3.867, 6.258], [1.259, 2.293, 7.772], [6.309, 3.851, 6.786], [6.188, 12.119, 10.475], [4.194, 8.865, 7.436], [5.591, 4.76, 9.6], [2.585, 4.688, 9.148], [5.944, 9.668, 0.082], [4.172, 0.104, 0.544]], "H": [[1.791, 4.138, 0.246], [8.293, 3.098, 0.952], [10.776, 10.312, 0.538], [6.872, 7.294, 2.744], [6.072, 3.575, 1.104], [0.87, 5.887, 10.969], [10.006, 8.684, 8.587], [2.268, 0.023, 4.72], [6.281, 6.103, 11.924], [7.225, 9.322, 3.966], [9.024, 10.373, 5.456], [1.848, 8.19, 3.31], [1.62, 8.028, 6.769], [3.723, 4.298, 1.669], [7.654, 5.758, 8.129], [1.662, 2.075, 5.017], [9.572, 6.152, 4.131], [7.102, 5.9, 5.113], [3.436, 8.343, 4.843], [1.074, 9.992, 6.049], [5.746, 8.216, 5.302], [6.872, 8.408, 7.888], [0.18, 0.181, 3.703], [10.291, 8.293, 4.96]], "Si": [[4.115, 10.637, 8.229], [8.782, 1.468, 10.036], [6.207, 5.381, 7.955], [4.735, 2.722, 6.836], [5.395, 0.383, 2.043], [5.774, 0.975, 8.965], [4.527, 9.004, 5.607], [9.805, 11.633, 5.318], [1.859, 5.176, 3.907], [0.316, 1.786, 10.36], [0.936, 3.766, 8.968], [2.582, 1.154, 8.496], [0.698, 5.106, 6.015], [4.519, 10.704, 3.136], [11.397, 7.639, 1.995], [9.884, 0.75, 1.819], [9.031, 2.862, 2.227], [1.963, 11.102, 10.545], [11.742, 9.927, 1.612], [7.002, 10.891, 9.221], [11.637, 1.717, 8.117], [1.493, 6.979, 2.499], [7.245, 0.882, 11.677], [5.543, 7.757, 8.162], [3.392, 12.066, 5.671], [9.851, 7.56, 3.74], [2.718, 7.713, 7.708], [11.132, 3.7, 1.448], [11.109, 11.621, 3.304], [4.655, 9.011, 1.291], [10.67, 4.947, 11.701], [7.764, 12.007, 1.483], [2.725, 5.303, 7.321], [9.943, 6.857, 0.323], [4.043, 4.258, 4.511], [11.516, 5.401, 7.963], [7.801, 8.448, 2.907], [5.244, 6.14, 10.856], [1.039, 10.684, 7.37], [9.368, 3.755, 10.177], [5.914, 2.803, 12.007], [3.555, 8.721, 10.511], [1.723, 3.05, 6.148], [5.932, 11.987, 5.994], [10.461, 9.483, 9.769], [3.09, 1.429, 11.821], [7.01, 3.627, 10.131], [10.046, 3.554, 7.921], [7.663, 9.776, 0.923], [7.384, 2.718, 3.937], [2.828, 11.746, 1.85], [4.085, 3.609, 9.647], [9.415, 11.508, 9.068], [7.981, 1.038, 5.542], [3.221, 7.19, 0.914], [4.971, 11.145, 11.426], [0.895, 3.434, 2.687], [8.9, 8.616, 11.38], [1.727, 10.201, 0.543], [3.265, 4.311, 0.254], [2.175, 6.146, 10.311], [6.429, 4.564, 5.047], [7.821, 2.74, 7.286], [1.568, 1.54, 1.521], [6.615, 8.903, 10.638], [11.047, 11.809, 7.304], [5.047, 2.041, 3.854], [0.785, 9.36, 9.365], [11.644, 1.6, 0.407]]}}, "structure_relaxed_by_dft": {"cubic_cell_side_angstrom": 12.166, "positions_angstrom": {"C": [[4.038, 2.983, 11.48], [2.125, 7.892, 9.528], [5.187, 7.788, 10.031], [5.759, 11.548, 7.866], [3.493, 5.986, 11.705], [4.689, 10.747, 5.04], [7.266, 2.084, 8.97], [4.739, 1.262, 5.621], [2.706, 11.698, 7.441], [1.991, 0.809, 10.299], [3.727, 10.504, 10.098], [4.258, 2.066, 8.57], [3.01, 8.902, 0.176], [3.458, 3.861, 6.245], [1.257, 2.284, 7.755], [6.319, 3.84, 6.808], [6.178, 12.102, 10.487], [4.171, 8.859, 7.438], [5.567, 4.757, 9.615], [2.557, 4.701, 9.136], [5.931, 9.656, 0.086], [4.182, 0.103, 0.553]], "H": [[1.874, 4.258, 0.838], [8.399, 3.134, 0.971], [10.695, 10.333, 0.552], [6.88, 7.242, 2.69], [6.13, 3.607, 1.08], [0.863, 5.855, 11.02], [9.958, 8.729, 8.548], [2.262, 12.158, 4.716], [6.242, 6.09, 11.966], [7.236, 9.248, 3.964], [9.041, 10.347, 5.435], [1.849, 8.299, 3.3], [1.581, 8.024, 6.785], [4.039, 4.397, 1.738], [7.625, 5.773, 8.152], [1.674, 2.066, 4.991], [9.564, 6.083, 4.012], [7.088, 5.924, 5.144], [3.409, 8.322, 4.853], [1.063, 10.001, 6.029], [5.739, 8.188, 5.3], [6.849, 8.387, 7.903], [0.184, 0.193, 3.7], [10.252, 8.206, 4.935]], "Si": [[4.103, 10.635, 8.236], [8.76, 1.467, 10.063], [6.185, 5.38, 7.962], [4.74, 2.717, 6.848], [5.436, 0.389, 2.043], [5.758, 0.965, 8.98], [4.515, 8.981, 5.606], [9.8, 11.627, 5.312], [1.894, 5.211, 3.927], [0.3, 1.785, 10.33], [0.917, 3.761, 8.955], [2.571, 1.15, 8.49], [0.714, 5.097, 6.013], [4.54, 10.725, 3.14], [11.429, 7.656, 1.971], [9.869, 0.73, 1.831], [9.113, 2.868, 2.266], [1.949, 11.103, 10.541], [11.718, 9.957, 1.583], [6.995, 10.873, 9.227], [11.621, 1.71, 8.081], [1.518, 7.043, 2.547], [7.237, 0.865, 11.693], [5.512, 7.742, 8.154], [3.387, 12.064, 5.676], [9.847, 7.51, 3.68], [2.695, 7.709, 7.71], [11.155, 3.719, 1.294], [11.117, 11.611, 3.306], [4.622, 9.02, 1.29], [10.634, 4.986, 11.6], [7.767, 11.989, 1.498], [2.749, 5.319, 7.294], [9.991, 6.895, 0.269], [4.084, 4.265, 4.503], [11.465, 5.397, 7.946], [7.795, 8.411, 2.861], [5.225, 6.132, 10.873], [1.021, 10.671, 7.365], [9.329, 3.758, 10.133], [5.919, 2.778, 12.027], [3.535, 8.722, 10.508], [1.729, 3.038, 6.129], [5.934, 11.973, 5.993], [10.443, 9.489, 9.75], [3.062, 1.402, 11.83], [6.981, 3.613, 10.137], [10.043, 3.529, 7.883], [7.652, 9.777, 0.914], [7.429, 2.734, 3.966], [2.835, 11.717, 1.847], [4.05, 3.62, 9.652], [9.399, 11.518, 9.058], [7.983, 1.029, 5.558], [3.205, 7.226, 0.939], [4.96, 11.127, 11.437], [1.133, 3.655, 2.284], [8.884, 8.627, 11.367], [1.695, 10.226, 0.527], [3.444, 4.361, 0.378], [2.148, 6.134, 10.32], [6.452, 4.572, 5.07], [7.826, 2.728, 7.301], [1.511, 1.467, 1.489], [6.595, 8.872, 10.648], [11.034, 11.805, 7.294], [5.079, 2.037, 3.85], [0.761, 9.379, 9.376], [11.578, 1.564, 0.364]]}}, "run_times": ["melt and quenches on learned NEPs in LAMMPS, and an anneal on PET-MAD-S 1.6, 6 runs (113 to 115 atoms): 4,752 to 6,613 s each on 4 vCPUs (AMD EPYC).", "r²SCAN+rVV10 relaxation in VASP, 5 runs (113 to 115 atoms): 471 to 776 s each on 16 vCPUs (AMD EPYC).", "r²SCAN response to a field in VASP, 3 runs (113 to 115 atoms): 1,076 to 2,312 s each on 16 vCPUs (AMD EPYC, Intel Xeon).", "r²SCAN+rVV10 force constants in VASP, 3 runs (113 to 115 atoms): 505 to 1,008 s each on 16 vCPUs (AMD EPYC, Intel Xeon).", "r²SCAN+rVV10 elastic constants in VASP, 5 runs (113 to 115 atoms): 740 to 1,545 s each on 16 vCPUs (AMD EPYC, Intel Xeon).", "HSE06 levels in VASP, 3 runs (113 to 115 atoms): 90 to 125 s each on 16 vCPUs (AMD EPYC).", "r²SCAN optical spectrum in VASP, 3 runs (113 to 115 atoms): 637 to 897 s each on 16 vCPUs (AMD EPYC)."]}